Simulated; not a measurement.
{"formula": "Cd0.114Mg0.886Se", "space_group": "F-43m", "property": "random alloy", "of": {"alloy": "Cd1-xMgxSe", "x": 0.886}, "method": {"name": "r²SCAN+rVV10 on a special quasirandom cell of 70 atoms, at 0 K and without the entropy of mixing; the gap is HSE06's without spin–orbit coupling, self-consistent on one k-point, plus what a dense mesh adds in the end members, and with degenerate band edges averaged", "program": "The DFT code, and icet 4.0 for the arrangement", "known_error": "In our tests on 14 alloys of tetrahedral semiconductors, the gap (with spin–orbit coupling, where that was calculated) was on average 0.2 eV narrower than the measured one (mostly at low temperature); and six alloys' interaction parameters lay on average 0.03 eV from those fitted to phase diagrams, usually above."}, "notes": ["The gap with spin–orbit coupling is HSE06's, less the 0.12 eV that the coupling takes from the end members' gaps in r²SCAN+rVV10, in proportion.", "The cell holds only 4 Cd atoms, so it is a rough stand-in for a random alloy, above all for the bowing.", "The distances are means over each shared site's 4 nearest atoms.", "The formation energy is relative to hcp Mg, hcp Cd and trigonal Se.", "Our list of phases has no other structure of this formula, so none was compared."], "structure": {"cell": {"a": 5.947}, "sites": [[{"Cd": 0.114, "Mg": 0.886}, "4a", 0, 0, 0], ["Se", "4c", 0.25, 0.25, 0.25]], "relaxed_in": "r²SCAN+rVV10", "starting_structure": "one between the relaxed CdSe and MgSe, both begun in the structure of CdSe, which is a calculated one from the Materials Project"}, "values": {"band_gap_eV": 3.33, "band_gap_with_spin_orbit_eV": 3.21, "gap_type": "direct", "valence_top_at": "Γ", "conduction_bottom_at": "Γ", "bowing_at_this_x_eV": 0.95, "end_members_gaps_in_this_structure_eV": {"CdSe": 1.52, "MgSe": 3.67}, "mixing_energy_meV_per_atom": 0.6, "interaction_parameter_eV_per_shared_site": 0.012, "formation_energy_eV_per_atom": -1.366, "density_g_per_cm3": 3.58, "volume_Å3_per_atom": 26.29, "volume_above_vegards_law_percent": 0.0, "mean_nearest_neighbour_distances_Å": {"Cd–Se": 2.64, "Mg–Se": 2.57}}, "ground_state": {"method": "r²SCAN+rVV10", "program": "dft", "energy_above_hull_meV_per_atom": 22}, "notes_on_the_results": {"notes": ["Among measured and predicted phases the hull is of MgSe (Fm-3m) and CdSe (P6_3mc), and lies 21 meV per atom below the end members in this structure, from which the mixing energy is taken.", "The structure is the supercell's average, in CdSe's symmetry, and the atoms lie up to 0.10 Å from its sites. A learned potential took the relaxation's first steps, and DFT finished it."]}, "run_times": {"this_property": ["r²SCAN+rVV10 single point, 6 runs (2 atoms): from 3 s (9×9×9 k-mesh) to 6 s (280 k-points) on 4 vCPUs, summing to 28 s.", "r²SCAN+rVV10 relaxation, 2 runs (2 atoms, 4 steps): 5 s (7×7×7 k-mesh) and 5 s (6×6×6 k-mesh) on 4 vCPUs.", "r²SCAN+rVV10 relaxation (70 atoms, 2×2×2 k-mesh, 3 steps): 61 s on 16 vCPUs (AMD EPYC).", "r²SCAN+rVV10 single point with band energies, 6 runs (2 atoms): from 4 s (6×6×6 k-mesh, bands at 45 k-points) to 5 s (35 k-points, bands at 3 k-points) on 4 vCPUs, summing to 26 s.", "r²SCAN+rVV10 single point with band energies (70 atoms, 1 k-point, bands at 1 k-point): 16 s on 16 vCPUs (AMD EPYC).", "The learned potential PET-MAD, first guess at the structure, which DFT may not use (2 atoms): 12 s on 4 vCPUs (AMD EPYC).", "The learned potential PET-MAD, relaxations of the shaken end members, with the choice of their supercell (70 atoms): 40 s on 4 vCPUs (AMD EPYC).", "HSE06 single point with band energies, 4 runs (2 atoms, bands at 3 k-points): from 5 s (35 k-points) to 7 s (5×5×5 k-mesh) on 16 vCPUs (AMD EPYC), summing to 25 s.", "icet and the learned potential PET-MAD, search for a special quasirandom structure, and its relaxation to start DFT from (70 atoms): 31 s on 4 vCPUs (AMD EPYC).", "r²SCAN+rVV10+SOC single point with band energies, 2 runs (2 atoms, 35 k-points, bands at 3 k-points): 5 to 6 s each on 4 vCPUs (AMD EPYC).", "HSE06 single point with unfolded bands (70 atoms, 1 k-point, bands at 1 k-point): 11 min on 16 vCPUs (AMD EPYC).", "Together these used 3.7 vCPU-hours.", "Its runs, timed or not, include those on its pure end members."]}}